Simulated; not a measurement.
{"defect": "interstitial H", "place": "0.1 Å into the amorphous SiO₂ from interface 1, Si(111) under SiO₂", "stack": "SiO₂ on Si(111)", "series": ["interstitial H in a stack of SiO₂ on Si(111), by its depth at interface 1, Si(111) under SiO₂"], "model": "The clean cell has 273 atoms and is 11.5 × 13.3 Å in the plane. It repeats 18 Å of Si and 12 Å of amorphous SiO₂, with no vacuum. In the plane the Si has r²SCAN's lattice constant (a = 5.444 Å). The film is one small, fully bonded network of about 2.3 g/cm³, which stands in for the glass. The channel's atoms with one, two and three bonds to O number 10, 1 and 0 at interface 1, and 10, 0 and 0 at interface 2. The cell is one of 48 networks that were annealed by switching bonds under a model of springs, with six H atoms on chosen sorts of site. The learned potential PET-MAD relaxed the lowest, and r²SCAN chose among eight for a low energy, a clean gap, a small field in the channel and a usual density. The cell was aged until 47 anneals and pushes with PET-MAD proposed nothing that r²SCAN put 0.01 eV lower. r²SCAN then relaxed its atoms and its period. A real interface has many local structures, and this is only one.", "method": "Plane-wave PAW DFT in our DFT code, with waves that fade out about a cutoff of 510 eV and end at 561, the one k-point (¼, ¼, ¼) and 0.01 eV of Gaussian smearing. The meta-GGA r²SCAN and the screened hybrid HSE06 each relaxed all the atoms, at a fixed lattice. The learned potential PET-MAD, which knows no charge, relaxed 78 starts near this site and proposed 30 forms. Rough neutral single points, and then the relaxed states' orbitals, suggested which charges could be stable with the Fermi level between about -1.6 and 2.7 eV on HSE06's scale below. No charge past ±4 was tried, nor past ±2 in a cell that differs from the clean one only by an O atom or an added H. r²SCAN relaxed the likeliest forms, and some that were built by rule, with the charge +1, 0 or −1. In each charge that it held, it also relaxed any new form among the lowest two that another learned potential found from those forms and 32 or more distortions. That search had two rounds, whose starts and forms are counted together, repeats included. The second had more and other distortions, and handed up to twice as many forms to r²SCAN. HSE06 relaxed the lowest of them and further starts, with the charge +1, 0 or −1. Each charge's lowest state was then solved again, in every functional, with a free spin and a search for lower electronic states. A charge counts only if it stays at the defect. Its periodic images are removed by this study's own solution of Komsa and Pasquarello's model, with a Gaussian charge and a fitted dipole between layers of calculated permittivity, lined up at the far atoms. As a check, HSE06 relaxed each state again in a cell of twice the area, without that search. A layer's band edges are calculated apart, in the same functional on a k-mesh, and lined up by the potential at its inner atoms. They are the bulk material's, and lack a thin layer's confinement, though a monolayer's are those of the lone sheet. A crystal's have r²SCAN's shift from spin–orbit coupling, which nothing else has, and a glass's lie in the tails of its bands. No energy has vibrations or temperature.", "known_errors": "Against 10 measured levels of dangling bonds at Si and SiC under SiO₂, HSE06 was 0.58 eV off on average (28% of the gap). That failed our check, as it did no better between like cases than predicting no change. On Si its +1/0 levels were on average 0.31 eV too low (28%), and its 0/−1 levels 0.13 eV too high (12%). On SiC those of a C adatom over a second-layer C, which may not be the measured centre, were 2.01 eV too high (62%). Against 46 measured levels of main-group defects in bulk crystals, placed in the middle of such stacks' channels, HSE06 gave a value for 43, and was 0.13 eV off on average (7% of the gap). That missed our marks, but beat predicting no change between like cases. Against 24 measured levels of transition metals placed likewise, HSE06 was 0.18 eV off on average (13% of the gap). That passed our check. Against 9 measured levels in insulators, which are less surely assigned, HSE06 gave a value for 7, and was 0.54 eV off on average (8% of the insulator's calculated gap), mostly too low. That missed our marks, but beat predicting no change between like cases. Against 36 measured valence offsets at insulators, HSE06 was 0.73 eV off on average (36% of their size), mostly too low. That missed our marks, but beat predicting no change between like cases. HSE06's isotropic hyperfine couplings were a median of 22% from 9 measured ones. That missed our marks, but beat predicting no change between like cases. This stack's HSE06 barrier for holes from Si into amorphous SiO₂, as a mean over its interfaces, is 0.90 eV (20%) under the median of 4 laboratories' measurements. This stack's HSE06 barrier for electrons from the valence edge of Si into amorphous SiO₂, as a mean over its interfaces, is 0.34 eV (8%) under the median of 2 laboratories' measurements. A 4×4 k-mesh moved r²SCAN's formation energies of seven defects by up to 0.03 eV (about 1%) in a stack on Si that is 12 Å wide, and a Si vacancy's by 0.18 eV (about 5%) in one of 11 Å. The search for forms had one round unless the method says two, and it can miss a lower one, above all in a glass. After one round, a harder search put some charge over 0.1 eV lower in r²SCAN in 18 of 70 random defects, by 0.55 eV on average (19% of those formation energies) and up to 1.3. After two, a third round did so in 8 of 50 others, by 0.47 eV on average (23% of those formation energies) and up to 1.0. A state with fewer than two unpaired electrons had our DFT code's light search for lower electronic states, and its standard one lowered none of 180 such states. In 139 defects, VASP's r²SCAN levels on the same structures differed by 0.02 eV on average (0.8% of the first layer's HSE06 gap).", "notes": ["The defect may have further levels in its own layer's wider gap, since a charge whose orbital lies in the bands of Si can't be kept on it here."], "conventions": "Edges, levels and orbitals count from each functional's own valence edge of Si, where that layer comes nearest to the defect. A formation energy has the Fermi level there, and exchanges atoms with H₂ molecules. Atoms keep their numbers in the clean stack. The near atoms' places count from the defect's centre, with z across the layers. Each is at its periodic image nearest that, so a bond may cross the cell's edge. An IAO charge is an atom's charge in our DFT code's intrinsic atomic orbitals. A distortion includes any shift of whole layers against each other, which so small a cell can exaggerate.", "band_edges_eV": {"HSE06": {"Si": {"valence": 0.0, "conduction": 1.13}, "amorphous SiO₂": {"valence": -3.5, "conduction": 3.97}}, "HISS": {"Si": {"valence": 0.0, "conduction": 1.41}, "amorphous SiO₂": {"valence": -4.0, "conduction": 4.54}}, "TASK": {"Si": {"valence": 0.0, "conduction": 1.0}, "amorphous SiO₂": {"valence": -3.27, "conduction": 5.23}}, "r²SCAN": {"Si": {"valence": 0.0, "conduction": 0.76}, "amorphous SiO₂": {"valence": -2.93, "conduction": 3.43}}, "G₀W₀ from HSE06, in the bulk crystal, on HSE06's scale, with no like correction to the defect's levels": {"known_error": "G₀W₀'s edges aren't shown to be better than the hybrids'.", "Si": {"valence": -0.55, "conduction": 0.86}}}, "lowest held charges as the Fermi level rises through the gap of Si": {"HSE06": ["+1", "−1"], "HISS": ["+1", "0", "−1"], "TASK": ["+1", "0", "−1"], "r²SCAN": ["+1", "0", "−1"]}, "charge_transition_levels": [{"charges": "+1/0", "eV": {"HSE06": 0.71, "HISS": 0.87, "TASK": 0.44, "r²SCAN": 0.42}, "against Si": {"in the gap": ["HSE06", "HISS", "TASK", "r²SCAN"]}, "in_HSE06": {"both_charges_can_be_the_lowest": false, "mass_weighted_distortion_angstrom_root_u": 4.7, "note": "The two charges differ in their bonds, so the distortion and any relaxation energy include that rebonding, which may have a barrier.", "from the edges of Si, eV": {"over_valence": 0.71, "under_conduction": 0.42}, "from the edges of amorphous SiO₂, eV": {"over_valence": 4.21, "under_conduction": 3.26}, "at the fixed atoms of charge 0": {"vertical_level_eV": -0.13, "relaxation_energy_eV": 0.84}, "eV in a cell of twice the area": 0.67}}, {"charges": "+1/−1", "eV": {"HSE06": 0.71, "HISS": 0.95, "TASK": 0.46, "r²SCAN": 0.45}, "against Si": {"in the gap": ["HSE06", "HISS", "TASK", "r²SCAN"]}, "in_HSE06": {"both_charges_can_be_the_lowest": true, "mass_weighted_distortion_angstrom_root_u": 5.9, "note": "The two charges differ in their bonds, so the distortion and any relaxation energy include that rebonding, which may have a barrier.", "from the edges of Si, eV": {"over_valence": 0.71, "under_conduction": 0.42}, "from the edges of amorphous SiO₂, eV": {"over_valence": 4.21, "under_conduction": 3.26}, "eV in a cell of twice the area": 0.71}}, {"charges": "0/−1", "eV": {"HSE06": 0.71, "HISS": 1.02, "TASK": 0.48, "r²SCAN": 0.48}, "against Si": {"in the gap": ["HSE06", "HISS", "TASK", "r²SCAN"]}, "in_HSE06": {"both_charges_can_be_the_lowest": false, "mass_weighted_distortion_angstrom_root_u": 2.7, "note": "The two charges differ in their bonds, so the distortion and any relaxation energy include that rebonding, which may have a barrier.", "from the edges of Si, eV": {"over_valence": 0.71, "under_conduction": 0.42}, "from the edges of amorphous SiO₂, eV": {"over_valence": 4.21, "under_conduction": 3.26}, "at the fixed atoms of charge 0": {"vertical_level_eV": 1.24, "relaxation_energy_eV": 0.53}, "at the fixed atoms of charge −1": {"vertical_level_eV": 0.23, "relaxation_energy_eV": 0.48}, "eV in a cell of twice the area": 0.75}}], "U = E(q+1) + E(q−1) − 2E(q), in eV, by q": {"0": {"HSE06": 0.0, "HISS": 0.14, "TASK": 0.04, "r²SCAN": 0.06}}, "agreement_of_the_functionals": {"formation_energies_of_one_sign": "3 of 3"}, "run_times": ["r²SCAN relaxation in our DFT code, 35 runs (273 to 274 atoms): 68 to 1,283 s each on 16 vCPUs (AMD EPYC, AMD EPYC 9755, Intel Xeon, Intel Xeon 6975P-C).", "search of the defect's forms with the learned potential PET-MAD, 2 runs (274 atoms): 490 to 683 s each on 16 vCPUs (AMD EPYC).", "r²SCAN single point with a search for lower states in our DFT code, 7 runs (273 to 274 atoms): 143 to 515 s each on 16 vCPUs (AMD EPYC, AMD EPYC 9755, Intel Xeon, Intel Xeon 6975P-C).", "r²SCAN rough single points on the proposed forms in our DFT code, 4 runs (274 atoms): 85 to 117 s each on 16 vCPUs (AMD EPYC, Intel Xeon).", "relaxations with a learned potential, and not DFT, 6 runs (274 atoms): 7 to 16 s each on one shared H100.", "HSE06 relaxation in our DFT code, 4 runs (273 to 274 atoms): 340 to 2,172 s each on 16 vCPUs (AMD EPYC, Intel Xeon).", "HSE06 single point with a search for lower states in our DFT code (273 atoms): 35 s on one H200.", "HSE06 single point with a search for lower states in our DFT code, 3 runs (274 atoms): 815 to 1,315 s each on 32 vCPUs (Intel Xeon).", "HISS single point with a search for lower states in our DFT code, 3 runs (274 atoms): 50 s each on one H100.", "HISS single point with a search for lower states in our DFT code (273 atoms): 85 s on one H200.", "TASK single point with a search for lower states in our DFT code, 3 runs (274 atoms): 12 to 14 s each on one H100.", "TASK single point with a search for lower states in our DFT code (273 atoms): 125 s on 16 vCPUs (AMD EPYC).", "HSE06 single point with a search for lower states in our DFT code, 3 runs (274 atoms): 39 to 51 s each on one H100.", "r²SCAN relaxation in our DFT code (273 atoms): 12 s on one H100.", "HSE06 relaxation in our DFT code (546 atoms): 43 s on one H200.", "HSE06 relaxation in our DFT code, 3 runs (547 atoms): 45 to 102 s each on one H100."]}